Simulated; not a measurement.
{"formula": "Y2TaRh4Ge3", "space_group": "P-4m2", "property": "relaxed structure and formation energy", "method": {"name": "r²SCAN", "program": "dft", "known_error": "On alloys and other crystals with few anions or none in our tests, it missed measured formation enthalpies by 0.05 eV per atom and volumes by 1.5% on average. Its competing phases and elements may have used any of our builds. Put on one zero, their energies agreed within 0.13 meV per atom in nine of ten, but about one magnetic run in fifty ended in another state."}, "notes": ["A learned potential took the relaxation's first steps, and DFT finished it. No distortion of lower symmetry was looked for, except any that an order of spins or orbitals brings, so the crystal may be unstable against one.", "The values with spin–orbit coupling rest on a further run, with no atom moved. All the others leave it out.", "The hull is built from a list of measured and predicted phases of these elements, in the same method. Most of those were relaxed by a learned potential and then loosely by DFT, which in a few left the potential's cell as it was.", "In our tests the cohesive energies of 22 transition metals missed by 0.4 eV per atom on average, and a compound carries its elements' errors in proportion.", "The states at the Fermi level are averaged over about 0.1 eV.", "A label such as Rh1 counts that element's sites, in the structure's order.", "Our list of phases has no other structure of this formula, so none was compared."], "structure": {"cell": {"a": 4.1, "c": 10.649}, "sites": [["Y", "2g", 0, 0.5, 0.2635], ["Ta", "1a", 0, 0, 0], ["Rh", "1c", 0.5, 0.5, 0.5], ["Rh", "1d", 0, 0, 0.5], ["Rh", "2g", 0, 0.5, 0.8584], ["Ge", "1b", 0.5, 0.5, 0], ["Ge", "2g", 0, 0.5, 0.6285]], "relaxed_in": "r²SCAN", "before_relaxation": {"source": "a calculated one from the Alexandria database", "space_group": "P-4m2", "cell": {"a": 4.118, "c": 10.774}, "sites": [["Y", "2g", 0, 0.5, 0.2634], ["Ta", "1a", 0, 0, 0], ["Rh", "1c", 0.5, 0.5, 0.5], ["Rh", "1d", 0, 0, 0.5], ["Rh", "2g", 0, 0.5, 0.8578], ["Ge", "1b", 0.5, 0.5, 0], ["Ge", "2g", 0, 0.5, 0.629]]}}, "values": {"formation_energy_eV_per_atom": -0.872, "energy_above_hull_meV_per_atom": 41, "cohesive_energy_eV_per_atom": 5.83, "band_gap_eV": 0.0, "states_at_fermi_level_per_eV_per_atom": 0.51, "unenhanced_sommerfeld_coefficient_mJ_per_K2_per_mol_of_atoms": 1.19, "density_g_per_cm3": 9.17, "volume_Å3_per_atom": 17.9, "magnetic_order": "none", "formation_energy_with_spin_orbit_eV_per_atom": -0.871, "band_gap_with_spin_orbit_eV": 0.0, "states_at_fermi_level_with_spin_orbit_per_eV_per_atom": 0.5, "dimensions_of_bonding": 3, "is_polar": false, "nearest_neighbours_Å": {"Rh–Ge": 2.45, "Ta–Rh": 2.54, "Y–Ge": 3.12}, "neighbours": {"Y": "6 Ge (4 at 3.12 and 2 at 3.48 Å), 8 Rh (4 at 3.18 and 4 at 3.25 Å) and 2 Ta at 3.48 Å [1 more Ge at 3.89 Å]", "Ta": "4 Rh at 2.54 Å, 4 Ge at 2.90 Å and 4 Y at 3.48 Å [distorted cuboctahedron]", "Rh1 and Rh2": "4 Ge at 2.46 Å, 4 Rh at 2.90 Å and 4 Y at 3.25 Å", "Rh3": "3 Ge (1 at 2.45 and 2 at 2.54 Å), 2 Ta at 2.54 Å and 4 Y at 3.18 Å", "Ge1": "4 Rh at 2.54 Å, 4 Ta at 2.90 Å and 4 Y at 3.48 Å [distorted cuboctahedron]", "Ge2": "5 Rh (1 at 2.45 and 4 at 2.46 Å) and 4 Y at 3.12 Å"}, "shortest_distances_of_other_pairs_Å": {"Ge–Ge": 3.99}, "lowest_mixture_of_other_formulas": [{"formula": "Y4Rh7Ge6", "space_group": "Im-3m", "share_of_atoms": 0.85, "formation_energy_eV_per_atom": -1.001, "structure_is_by_analogy": true}, {"formula": "Ta3Rh", "space_group": "Pm-3n", "share_of_atoms": 0.12, "formation_energy_eV_per_atom": -0.364, "structure_is_by_analogy": true}, {"formula": "TaRh2", "space_group": "I4_1/amd", "share_of_atoms": 0.03, "formation_energy_eV_per_atom": -0.633, "structure_is_from": "our own calculations"}], "energy_above_that_mixture_meV_per_atom": 41}, "notes_on_the_results": {"notes": ["The formation energy is relative to hcp Y (ferromagnetic in r²SCAN, unlike the real metal; the moments lower that metal by about 40 meV per Y atom), bcc Ta, fcc Rh and diamond Ge.", "No lower state came from starting with parallel or opposed spins."]}, "run_times": {"relaxation_and_ground_state": ["The learned potential PET-MAD, first guess at the structure, which DFT may not use (10 atoms): 10 s on 4 vCPUs (AMD EPYC).", "r²SCAN single point, 8 runs (10 atoms): from 14 s (200 k-points, light settings) to 33 s (486 k-points) on 4 vCPUs (AMD EPYC), summing to 2.9 min.", "r²SCAN single point, 3 runs (20 atoms, spin-polarised, light settings): from 18 s (98 k-points) to 27 s (128 k-points) on 16 vCPUs (AMD EPYC), summing to 64 s.", "r²SCAN relaxation (10 atoms, 256 k-points, 6 steps): 14 s on 16 vCPUs (AMD EPYC).", "r²SCAN single point with band energies (10 atoms, 256 k-points, bands at 126 k-points): 13 s on 16 vCPUs (AMD EPYC).", "r²SCAN single point with density of states (10 atoms, 147 k-points, 1,176-point k-mesh for the density of states): 37 s on 4 vCPUs (AMD EPYC).", "r²SCAN+SOC single point with density of states (10 atoms, 147 k-points, 1,176-point k-mesh for the density of states): 36 s on 16 vCPUs (AMD EPYC).", "Together these used 49 vCPU-minutes."]}}